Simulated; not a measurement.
{"formula": "C15H30O4", "space_group": "P1", "property": "band gap under pressure", "method": {"name": "r²SCAN+rVV10, from cells of slightly less and more volume with the shape and atoms relaxed, at 0 K", "program": "dft", "known_error": "In our tests of r²SCAN on nine mostly stiff crystals without moments, the gap's dE/d ln V was on average 1.0 eV from the measured one and its dE/dP 7 meV per GPa, though a soft crystal's error per GPa can be many times that."}, "notes": ["Its molecules, chains or layers are only weakly bound to one another, so the modulus, and any slope per GPa, is rough.", "The remaining notes are on the crystal's structure and ground state.", "In a crystal of molecules, the gap in r²SCAN+rVV10 was typically 35 to 45% narrower than by G₀W₀ in our tests."], "values": {"gap_slope_with_pressure_meV_per_GPa": 247, "gap_slope_with_log_volume_eV": -3.64, "least_direct_gap_slope_with_log_volume_eV": -3.93, "hydrostatic_bulk_modulus_GPa": 14.7}, "structure": {"cell": {"a": 6.833, "b": 7.325, "c": 7.676, "alpha": 91.21, "beta": 109.72, "gamma": 99.46}, "sites": [["C", "1a", 0, 0, 0], ["C", "1a", 0.002, 0.3511, 0.1892], ["C", "1a", 0.0481, 0.1133, 0.4305], ["C", "1a", 0.1143, 0.1878, 0.9681], ["C", "1a", 0.1605, 0.884, 0.1069], ["C", "1a", 0.1905, 0.3291, 0.1352], ["C", "1a", 0.4189, 0.491, 0.7491], ["C", "1a", 0.4754, 0.8442, 0.7339], ["C", "1a", 0.5356, 0.6604, 0.6921], ["C", "1a", 0.6565, 0.9902, 0.7214], ["C", "1a", 0.6909, 0.1816, 0.2569], ["C", "1a", 0.7743, 0.6935, 0.8018], ["C", "1a", 0.8571, 0.9039, 0.8071], ["C", "1a", 0.8938, 0.5719, 0.7286], ["C", "1a", 0.9054, 0.1668, 0.2457], ["H", "1a", -0.0082, -0.0313, 0.4474], ["H", "1a", 0.0069, 0.2456, 0.8517], ["H", "1a", 0.0529, 0.577, 0.8277], ["H", "1a", 0.0423, 0.2001, 0.545], ["H", "1a", 0.0839, 0.7547, 0.1419], ["H", "1a", 0.2131, 0.128, 0.4409], ["H", "1a", 0.245, 0.1618, 0.9248], ["H", "1a", 0.2544, 0.8506, 0.0243], ["H", "1a", 0.2599, 0.4632, 0.1013], ["H", "1a", 0.2692, 0.9594, 0.2364], ["H", "1a", 0.2499, 0.4708, 0.6717], ["H", "1a", 0.3137, 0.2876, 0.2525], ["H", "1a", 0.3191, 0.8585, 0.639], ["H", "1a", 0.3496, 0.5988, 0.4323], ["H", "1a", 0.446, 0.5073, 0.8977], ["H", "1a", 0.4753, 0.3662, 0.7204], ["H", "1a", 0.4737, 0.8503, 0.8759], ["H", "1a", 0.5875, 0.2158, 0.1235], ["H", "1a", 0.6329, 1.0127, 0.5761], ["H", "1a", 0.6174, 0.0495, 0.2905], ["H", "1a", 0.6486, 0.6771, 0.3352], ["H", "1a", 0.6672, 0.1233, 0.7936], ["H", "1a", 0.7062, 0.2892, 0.3636], ["H", "1a", 0.7493, 0.7925, 0.2039], ["H", "1a", 0.7854, 0.6589, 0.9424], ["H", "1a", 0.8126, 0.4271, 0.7013], ["H", "1a", 0.9087, 0.6179, 0.5987], ["H", "1a", 0.8795, 0.3891, 0.0674], ["H", "1a", 0.9561, 0.9237, 0.7204], ["H", "1a", 0.9421, 0.5601, 0.3157], ["O", "1a", 0.0611, 0.4937, 0.336], ["O", "1a", 0.5021, 0.6363, 0.496], ["O", "1a", 0.7227, 0.6699, 0.2468], ["O", "1a", 0.8562, 0.0206, 0.0989]], "relaxed_in": "r²SCAN+rVV10", "starting_structure": "a measured one from the Crystallography Open Database"}, "ground_state": {"method": "r²SCAN+rVV10", "program": "dft", "energy_above_hull_meV_per_atom": 86, "band_gap_eV": 5.69, "magnetic_order": "none"}, "notes_on_the_results": {"notes": ["With 2% less and more volume (steps of 0.02 in ln V), and the shape and atoms relaxed, the pressure changes by +0.32 and −0.27 GPa, which is a bulk modulus of 14.7 GPa. Each 1% of volume changes a by 0.39%, b by 0.31% and c by 0.29%, and the angles too.", "The r²SCAN+rVV10 gap changes by +73 meV when squeezed and by −72 meV when stretched, so dE/d ln V is −3.64 eV and dE/dP is 246.9 meV per GPa.", "The least direct gap changes by +79 meV when squeezed and by −78 meV when stretched, so its dE/d ln V is −3.93 eV and its dE/dP is 267.1 meV per GPa.", "The remaining notes are on the crystal's structure and ground state.", "Its volume ends 8% smaller than in the measured structure from which it began. The calculation leaves out thermal and zero-point expansion."]}, "run_times": {"this_property": ["r²SCAN+rVV10 relaxation in a fixed cell, 11 runs (49 atoms, 120 k-points): from 27 s (1 step) to 2.4 min (8 steps) on 16 vCPUs, summing to 16 min.", "r²SCAN+rVV10 single point with band energies, 3 runs (49 atoms, 36 k-points, bands at 37 k-points): 12 to 22 s each on 16 vCPUs, summing to 51 s.", "Together these used 4.5 vCPU-hours."]}}